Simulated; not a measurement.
{"formula": "K2Pa2PuSe6", "space_group": "C2/m", "property": "relaxed structure and formation energy", "method": {"name": "r²SCAN+rVV10", "program": "dft", "known_error": "On compounds of Pa to Cm in our tests, with or without rVV10, it missed over 50 measured formation enthalpies by 0.07 to 0.08 eV per atom and 147 volumes by 2.2% on average."}, "notes": ["A learned potential took the relaxation's first steps, and DFT finished it. No distortion of lower symmetry was looked for, except any that an order of spins or orbitals brings, so the crystal may be unstable against one.", "The values with spin–orbit coupling rest on a further run, with no atom moved and the spins started along c. All the others leave it out. With Pa to Cm we haven't tested the coupling's effect on the formation energy against measurement, and it can differ much between functionals and between programs.", "The hull is built from a list of measured and predicted phases of these elements, in the same method. Most of those were relaxed by a learned potential and then loosely by DFT, which in a few left the potential's cell as it was.", "In our tests the cohesive energies of Th to Cm missed by up to 1 eV per atom.", "The density takes Pu's mass number as 244.", "A label such as Se1 counts that element's sites, in the structure's order.", "The formation energy is relative to bcc K, tetragonal Pa, distorted δ-Pu (not its usual form, antiferromagnetic in r²SCAN+rVV10, unlike the real metal) and trigonal Se.", "Our list of phases has no other structure of this formula, so none was compared.", "Few compounds of Pa have been made, so a missing competing phase is likelier than usual.", "A partly filled 5f shell has several states in r²SCAN, and a calculation can end in one that is up to 0.1 eV per atom above the lowest, with another gap and another ranking of the magnetic orders.", "The moments on protactinium and plutonium are the spins alone, without the orbital moment, which opposes the spin and is usually as large or larger. The real moments on protactinium and plutonium, and their order, may be quite different, or they may vanish. With five 5f electrons plutonium's real moment is about 1 μB at most, and with six it is zero, so a larger spin here doesn't mean a larger real moment.", "Protactinium and plutonium have no stable isotopes, so this crystal is radioactive.", "r²SCAN+rVV10 can give a metal moments that are too large, or that the real one lacks, and can choose the wrong order."], "caution": "Some of these results are doubtful; see the notes after them.", "structure": {"cell": {"a": 7.329, "b": 12.743, "c": 8.009, "beta": 107.43}, "sites": [["K", "4g", 0, 0.1647, 0], ["Pa", "4h", 0, 0.3346, 0.5], ["Pu", "2c", 0, 0, 0.5], ["Se", "4i", 0.2727, 0, 0.2908], ["Se", "8j", 0.2375, 0.1716, 0.707]], "relaxed_in": "r²SCAN+rVV10", "before_relaxation": {"source": "a calculated one from the Alexandria database", "space_group": "C2/m", "cell": {"a": 7.254, "b": 12.597, "c": 8.229, "beta": 106.72}, "sites": [["K", "4g", 0, 0.1647, 0], ["Pa", "4h", 0, 0.3345, 0.5], ["Pu", "2c", 0, 0, 0.5], ["Se", "4i", 0.2745, 0, 0.2953], ["Se", "8j", 0.2366, 0.1715, 0.7027]]}}, "values": {"formation_energy_eV_per_atom": -1.68, "energy_above_hull_meV_per_atom": 41, "cohesive_energy_eV_per_atom": 4.91, "band_gap_eV": 0.0, "states_at_fermi_level_per_eV_per_atom": 0.36, "unenhanced_sommerfeld_coefficient_mJ_per_K2_per_mol_of_atoms": 0.86, "density_g_per_cm3": 5.85, "volume_Å3_per_atom": 32.44, "magnetic_order": "ferromagnetic", "kind_of_order_is_decided_in_this_method": false, "net_moment_μB_per_formula_unit": 8.0, "formation_energy_with_spin_orbit_eV_per_atom": -1.663, "band_gap_with_spin_orbit_eV": 0.0, "states_at_fermi_level_with_spin_orbit_per_eV_per_atom": 0.52, "dimensions_of_bonding": 3, "is_polar": false, "nearest_neighbours_Å": {"Pa–Se": 2.89, "Pu–Se": 2.97, "K–Se": 3.29}, "neighbours": {"K": "6 Se (2 at 3.29 and 4 at 3.32 Å) [KSe₆ octahedron, angles 78 to 102°]", "Pa": "6 Se at 2.89 Å [PaSe₆ octahedron, angles 85 to 93°]", "Pu": "6 Se at 2.97 Å [PuSe₆ octahedron, angles 85 to 95°]", "Se1": "2 Pa at 2.89 Å, 1 Pu at 2.97 Å and 2 K at 3.32 Å", "Se2": "2 Pa at 2.89 Å, 1 Pu at 2.97 Å and 2 K at 3.29 and 3.32 Å"}, "lowest_mixture_of_other_formulas": [{"formula": "K2PaSe3", "space_group": "C2/m", "share_of_atoms": 0.545, "formation_energy_eV_per_atom": -1.662, "structure_is_from": "Alexandria"}, {"formula": "Pu3Se4", "space_group": "I-43d", "share_of_atoms": 0.212, "formation_energy_eV_per_atom": -1.984, "structure_is_from": "the Materials Project"}, {"formula": "Pa7Se12", "space_group": "P-6", "share_of_atoms": 0.192, "formation_energy_eV_per_atom": -1.629, "structure_is_by_analogy": true}, {"formula": "Pa2Se3", "space_group": "Pnma", "share_of_atoms": 0.051, "formation_energy_eV_per_atom": -1.588, "structure_is_by_analogy": true}], "energy_above_that_mixture_meV_per_atom": 41}, "notes_on_the_results": {"notes": ["The states at the Fermi level are averaged over about 0.1 eV. Its bands overlap so little that this average may be what gives it most of them, so they and the Sommerfeld coefficient are only rough.", "Through its 6 Se, Pa shares edges with 3 Pa and 3 Pu. Through its 6 Se, Pu shares edges with 6 Pa. That count leaves out K.", "The magnetic order is undecided, since the lowest states are too close to rank with confidence.", "Any gap is under 0.05 eV, as the valence and conduction bands touch or nearly do. r²SCAN puts the filled 5f levels of protactinium and plutonium too high and the empty ones too low, which can close a gap, and then makes its magnetic order unreliable.", "Spin–orbit coupling's change in the states at the Fermi level is so large that it may come from a sharp peak in the density of states, and is then unreliable."]}, "run_times": {"relaxation_and_ground_state": ["The learned potential PET-OMat, first guess at the structure, which DFT may not use (11 atoms): 9 s on 4 vCPUs (AMD EPYC).", "r²SCAN+rVV10 single point (11 atoms, 30 k-points, spin-polarised): 3.1 min on 4 vCPUs (Intel Xeon).", "r²SCAN+rVV10 single point, 21 runs (spin-polarised): from 78 s (11 atoms, 180 k-points, light settings) to 15 min (44 atoms, 48 k-points, light settings) on 16 vCPUs, summing to 1.8 h.", "r²SCAN+rVV10 relaxation, with its SCF unconverged (11 atoms, 108 k-points, spin-polarised): 4.5 min on 16 vCPUs (Intel Xeon).", "r²SCAN+rVV10 relaxation (11 atoms, 108 k-points, spin-polarised, 6 steps): 17 min on 16 vCPUs (AMD EPYC).", "r²SCAN+rVV10 single point with band energies, 3 runs (11 atoms, 240 k-points, spin-polarised): from 2.7 min (bands at 10 k-points) to 5.7 min (bands at 215 k-points) on 16 vCPUs (Intel Xeon), summing to 11 min.", "r²SCAN+rVV10 single point with density of states (11 atoms, 4×4×4 k-mesh, 8×8×8 k-mesh for the density of states, spin-polarised): 2.2 min on 16 vCPUs (Intel Xeon).", "r²SCAN+rVV10+SOC single point with density of states (11 atoms, 4×4×4 k-mesh, 8×8×8 k-mesh for the density of states): 16 min on 16 vCPUs (Intel Xeon).", "Together these used 42 vCPU-hours."]}}